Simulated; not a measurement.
{"formula": "Bi3CuS5", "space_group": "C2/m", "property": "refractive index and optical absorption", "method": {"name": "r²SCAN with spin–orbit coupling, by independent particles, with the shift that would give HSE06's gap without the coupling, and without excitons, local fields or phonons", "program": "dft"}, "notes": ["Optical spectrum by independent particles, in the DFT code with r²SCAN and spin–orbit coupling, on the structure that r²SCAN relaxed, without excitons, local fields or phonons. Each transition is smeared by 0.1 eV, which limits how well an onset is placed.", "The remaining notes are on the crystal's structure and ground state.", "The ground state's two gaps alone don't show whether spin–orbit coupling has inverted the bands.", "r²SCAN puts Cu's and Ag's filled d levels too high, so such a compound's gap is typically 0.6 to 1.1 eV too narrow, and can close.", "With spin–orbit coupling a gap in r²SCAN is usually too narrow, unless the bands are inverted, so it needn't be nearer the real one than the gap without."], "caution": "Some of these results are doubtful; see the notes after them.", "structure": {"cell": {"a": 13.255, "b": 4.031, "c": 16.4, "beta": 94.68}, "sites": [["Bi", "4i", 0.0362, 0, 0.2781], ["Bi", "4i", 0.2264, 0, 0.6051], ["Bi", "4i", 0.2857, 0, 0.1041], ["Cu", "2a", 0, 0, 0], ["Cu", "2d", 0, 0.5, 0.5], ["S", "4i", 0.0623, 0, 0.8754], ["S", "4i", 0.1475, 0, 0.4395], ["S", "4i", 0.3327, 0, 0.7567], ["S", "4i", 0.3505, 0, 0.9608], ["S", "4i", 0.4281, 0, 0.3719]], "relaxed_in": "r²SCAN", "starting_structure": "a guess, made by putting other elements into another crystal's structure, and relaxing or resizing it with learned potentials"}, "values": {"refractive_index_at_589_nm": null, "onset_of_direct_absorption_at_1_per_μm_eV": null}, "ground_state": {"method": "r²SCAN", "program": "dft", "energy_above_hull_meV_per_atom": 40, "magnetic_order": "none"}, "notes_on_the_results": {"notes": ["Since the unshifted direct gap with the coupling is so narrow, none of the figures in these notes is given as a value.", "Every transition is moved up by 0.47 eV, which without the coupling would make the least direct gap 0.76 eV, as in HSE06. The coupling narrows r²SCAN's least direct gap by 0.19 eV, to 0.10 eV, which the shift makes 0.57 eV. It narrows r²SCAN's band gap by 0.20 eV, and the same change turns the 0.73 eV in HSE06 into 0.53 eV.", "Averaged over polarisations, absorption reaches 1 per μm (10⁴ cm⁻¹) at 0.57 eV, which is 0.04 eV above the band gap of 0.53 eV, and 10 per μm at 1.41 eV. At 589 nm (2.10 eV) it is 30 per μm.", "All polarisations reach 1 per μm together, at 0.57 eV.", "Up to 8 eV, the mean ε₂ has peaks of 7.4 at 0.7 eV and 18 at 2.6 eV.", "With the ions held, the mean permittivity is 18.40 in the static limit, for a long-wave index of 4.29 and a birefringence of 0.489. At 589 nm the mean refractive index is 4.38 (4.06 nearly perpendicular to the ab plane, 4.44 at 9° from a and 4.61 along b), with a birefringence of 0.549. That photon's energy lies above the direct gap, so the index there is the real part of a complex one, and can change fast with the wavelength. The mean index doesn't rise from 656 nm to 486, where it is 4.34 and 4.13, so it has no Abbe number.", "Sunlight (AM1.5G) offers 65.8 mA/cm² above the band gap of 0.53 eV, of which a film 500 nm thick on a mirror, with no reflection at its front, absorbs 63.6. With only the radiative loss of a perfect absorber with that gap, the film's efficiency would be 15.6%.", "Without the coupling, by the same functional and shift, absorption would reach 1 per μm at 0.87 eV, which is 0.14 eV above its band gap of 0.73 eV; the spread between polarisations would be 0.18 eV; at 589 nm the absorption would be 14 per μm and the index 4.52; the film's efficiency would be 20.5%.", "The shift exceeds the unshifted direct gap with the coupling, so the strength of the absorption near the edge is uncertain. With the coupling the unshifted direct gap is under 0.15 eV. In this sum one k-point at so narrow a gap stands for its whole cell of the mesh, or is missed, so the absorption near the edge and the permittivity can be out several times over."], "on_the_method": {"known_error": "Our tests don't cover a spectrum that fails its checks."}}, "run_times": {"this_property": ["r²SCAN single point (18 atoms, 24 k-points): 19 s on 4 vCPUs (AMD EPYC).", "HSE06 single point with band energies, 5 runs (18 atoms, 40 k-points): from 41 s to 55 s (both of those: bands at 5 k-points) on 32 vCPUs (AMD EPYC), summing to 3.9 min.", "HSE06 single point (18 atoms, 40 k-points): 2.5 min on 32 vCPUs (AMD EPYC).", "r²SCAN+SOC single point with band energies (18 atoms, 48 k-points, with a search for the band edges over many further k-points): 31 s on 16 vCPUs (AMD EPYC).", "r²SCAN+SOC ground state and band symmetries (18 atoms, 72 k-points): 7.1 min on 16 vCPUs (Intel Xeon).", "r²SCAN+SOC single point with independent-particle optics (18 atoms, 90 k-points, 720-point k-mesh for the optics, 160 empty bands): 47 min on 32 vCPUs (AMD EPYC).", "r²SCAN single point with independent-particle optics, 2 runs (18 atoms, 90 k-points, 80 empty bands): 3.2 min (720-point k-mesh for the optics) and 7.7 min on 16 vCPUs (AMD EPYC).", "Together these used 33 vCPU-hours."]}}